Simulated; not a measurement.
{"formula": "Ca3PtAl3Sn2", "space_group": "P-62m", "property": "electric field gradients and quadrupole couplings", "method": {"name": "r²SCAN", "program": "dft", "known_error": "These runs use's own PAW data, which differ from the ground state's."}, "notes": ["The gradients are for atoms at rest. Vzz is the tensor's principal value of largest size. A coupling is the size of eQVzz/h, for the isotope's tabulated quadrupole moment Q (Stone, IAEA, INDC(NDS)-0833, 2021).", "Spin–orbit coupling is left out, which can move the gradients at and beside Pt and Sn. In our tests it moved some heavy elements' by next to nothing, and Bi's in Bi₂Se₃ by over half.", "We haven't compared a gradient at Pt with measurement, so the known error doesn't cover it."], "caution": "Some of these results are doubtful; see the notes after them.", "values": {"sites": {"Ca": {"Vzz_1e21_V_per_m2": 0.78, "asymmetry": 0.88, "isotope": "43Ca", "quadrupole_coupling_size_MHz": 0.772, "highest_NQR_line_MHz": 0.152}, "Pt": {"Vzz_1e21_V_per_m2": -3.04, "asymmetry": 0.0, "Vzz_axis": "along c"}, "Al": {"Vzz_1e21_V_per_m2": -1.95, "asymmetry": 0.31, "isotope": "27Al", "quadrupole_coupling_size_MHz": 6.91, "highest_NQR_line_MHz": 2.03}, "Sn": {"Vzz_1e21_V_per_m2": -23.8, "asymmetry": 0.0}}}, "structure": {"cell": {"a": 7.258, "c": 4.439}, "sites": [["Ca", "3f", 0.4104, 0, 0], ["Pt", "1a", 0, 0, 0], ["Al", "3g", 0.7805, 0, 0.5], ["Sn", "2d", "1/3", "2/3", 0.5]], "relaxed_in": "r²SCAN", "starting_structure": "a calculated one from the Alexandria database"}, "ground_state": {"method": "r²SCAN", "program": "dft", "energy_above_hull_meV_per_atom": 82, "magnetic_order": "none"}, "notes_on_the_results": {"notes": ["At Pt, a coarser mesh of k-points changes the gradient by 5%.", "By Löwdin's projections in the DFT code, Pt's d orbitals hold 9.01 electrons, and dxy + dx²−y² − (dxz + dyz)/2 − dz² is +0.16, with z along the axis of Vzz. These counts move charge from anions to cations, so they compare only between sites with like neighbours, and to about 0.03 electron. A positive imbalance makes Vzz more positive, but uneven p orbitals, which aren't counted, often outweigh it.", "The gradient at Pt is what is left of large parts that cancel.", "At Ca, Al and Sn, a coarser mesh of k-points may change the gradient by up to a quarter, or by 0.04 × 10²¹ V/m² where it is small.", "Where the asymmetry is near 1, Vzz's sign and axis say little."]}, "run_times": {"this_property": ["r²SCAN single point with electric field gradients (9 atoms, 2,736 k-points): 2.1 min on 4 vCPUs (Intel Xeon).", "r²SCAN single point with electric field gradients on a coarser k-mesh as a check (9 atoms, 1,134 k-points): 80 s on 4 vCPUs (Intel Xeon).", "r²SCAN single point (9 atoms, 539 k-points): 18 s on 4 vCPUs (AMD EPYC).", "Together these used 15 vCPU-minutes."]}}